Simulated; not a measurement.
{"series": "Capture at the levels of Y_i in silicon", "what_changes": "the charge", "about": "These values are gathered from the members' own records, and the series may have further members that aren't given here. A pair of members is compared in the methods that have both. The methods disagree on it if two put it in opposite orders, each by more than any stated margin, and it's otherwise too close to tell if one is within that margin. Signs are counted likewise. A percentage is null where the mean size is within the margin. Agreement between methods doesn't show that they're right.", "quantities": [{"quantity": "the level above the valence band, in eV", "methods_and_checks": ["DFT, in supercells of 120 to 224 sites, with the screened hybrid HSE06, r²SCAN with 1/ε∞ of exact exchange (DD-r²SCAN), the middle-range hybrid HISS and plain r²SCAN. Each has its own band edges and its own curves, along the line between the two charges' minima. A small v is a vacancy. HSE06's levels passed their lab check, missing 55 measured ones, mostly in Si, Ge and GaN, by 0.13 eV on average (10% of the gap), while HISS's and r²SCAN's failed it. HSE06's differences within a host missed by 0.14 eV, nearly their own mean size, its only three in oxides were about 0.4 eV too shallow, and no gate oxide or silicon nitride was checked."], "members": [{"member": "(+3/+2)", "note": "It's outside the gap in r²SCAN.", "HSE06": 0.26, "DD-r²SCAN": 0.21, "HISS": 0.46, "r²SCAN": 0.0}, {"member": "(+2/+1)", "note": "Its own record has further notes.", "HSE06": 0.61, "DD-r²SCAN": 0.56, "HISS": 0.85, "r²SCAN": 0.32}, {"member": "(+1/0)", "note": "Its own record has further notes.", "HSE06": 0.93, "DD-r²SCAN": 0.89, "HISS": 1.19, "r²SCAN": 0.61}], "agreement": {"margin": 0.03, "all methods": {"on_each_member's_sign": {"disagree": 0}, "on_each_pair's_order": {"disagree": 0}}, "DD-r²SCAN against HSE06": {"on_each_member's_sign": {"disagree": 0}, "on_each_pair's_order": {"disagree": 0}, "mean_difference": -0.0467, "mean_absolute_difference_as_percent_of_the_mean_size": 7.8, "mean_absolute_difference_in_changes_between_members_as_percent_of_their_mean_size": 1.5}, "HISS against HSE06": {"on_each_member's_sign": {"disagree": 0}, "on_each_pair's_order": {"disagree": 0}, "mean_difference": 0.233, "mean_absolute_difference_as_percent_of_the_mean_size": 38.9, "mean_absolute_difference_in_changes_between_members_as_percent_of_their_mean_size": 9.0}, "r²SCAN against HSE06": {"on_each_member's_sign": {"disagree": 0}, "on_each_pair's_order": {"disagree": 0}, "mean_difference": -0.29, "mean_absolute_difference_as_percent_of_the_mean_size": 48.3, "mean_absolute_difference_in_changes_between_members_as_percent_of_their_mean_size": 9.0}}}, {"quantity": "the mean of the two charges' relaxation energies, in eV", "methods_and_checks": ["DFT, in supercells of 120 to 224 sites, with the screened hybrid HSE06, r²SCAN with 1/ε∞ of exact exchange (DD-r²SCAN), the middle-range hybrid HISS and plain r²SCAN. Each has its own band edges and its own curves, along the line between the two charges' minima. A small v is a vacancy. These missed their lab check: 20 in HSE06, mostly in GaN, were too large by 0.17 eV on average (53% of their mean), as an offset and not a factor, though changes within a host were good to 28%."], "members": [{"member": "(+3/+2)", "HSE06": 0.07, "DD-r²SCAN": 0.07, "HISS": 0.07, "r²SCAN": 0.06}, {"member": "(+2/+1)", "note": "Its own record has further notes.", "HSE06": 0.06, "DD-r²SCAN": 0.07, "HISS": 0.07, "r²SCAN": 0.05}, {"member": "(+1/0)", "note": "Its own record has further notes.", "HSE06": 0.05, "DD-r²SCAN": 0.06, "HISS": 0.06, "r²SCAN": 0.05}], "agreement": {"margin": 0.03, "all methods": {"on_each_member's_sign": {"disagree": 0}, "on_each_pair's_order": {"agree": 0, "disagree": 0}}, "DD-r²SCAN against HSE06": {"on_each_member's_sign": {"disagree": 0}, "on_each_pair's_order": {"agree": 0, "disagree": 0}, "mean_difference": 0.00667, "mean_absolute_difference_as_percent_of_the_mean_size": 11.1, "mean_absolute_difference_in_changes_between_members_as_percent_of_their_mean_size": null}, "HISS against HSE06": {"on_each_member's_sign": {"disagree": 0}, "on_each_pair's_order": {"agree": 0, "disagree": 0}, "mean_difference": 0.00667, "mean_absolute_difference_as_percent_of_the_mean_size": 11.1, "mean_absolute_difference_in_changes_between_members_as_percent_of_their_mean_size": null}, "r²SCAN against HSE06": {"on_each_member's_sign": {"disagree": 0}, "on_each_pair's_order": {"agree": 0, "disagree": 0}, "mean_difference": -0.00667, "mean_absolute_difference_as_percent_of_the_mean_size": 11.1, "mean_absolute_difference_in_changes_between_members_as_percent_of_their_mean_size": null}}}, {"quantity": "the classical barrier to capturing an electron, in eV, where the level is in the gap and the curves give one under 2.5", "methods_and_checks": ["DFT, in supercells of 120 to 224 sites, with the screened hybrid HSE06, r²SCAN with 1/ε∞ of exact exchange (DD-r²SCAN), the middle-range hybrid HISS and plain r²SCAN. Each has its own band edges and its own curves, along the line between the two charges' minima. A small v is a vacancy. These missed their lab check: half of 16 in HSE06 were 0.12 to 2.3 eV where the measured activation energy is under 0.09, so a high one doesn't show that the real capture is slow."], "members": [{"member": "(+3/+2)", "note": "HSE06's rests on an extended curve."}, {"member": "(+2/+1)", "note": "Its own record has further notes. HSE06's, DD-r²SCAN's, HISS's and r²SCAN's rest on an extended curve."}, {"member": "(+1/0)", "note": "Its own record has further notes. HSE06's, DD-r²SCAN's, HISS's and r²SCAN's rest on an extended curve."}]}, {"quantity": "the classical barrier to capturing a hole, in eV, where the level is in the gap and the curves give one under 2.5", "methods_and_checks": ["DFT, in supercells of 120 to 224 sites, with the screened hybrid HSE06, r²SCAN with 1/ε∞ of exact exchange (DD-r²SCAN), the middle-range hybrid HISS and plain r²SCAN. Each has its own band edges and its own curves, along the line between the two charges' minima. A small v is a vacancy. These missed their lab check: half of 16 in HSE06 were 0.12 to 2.3 eV where the measured activation energy is under 0.09, so a high one doesn't show that the real capture is slow."], "members": [{"member": "(+3/+2)", "DD-r²SCAN": 0.06}, {"member": "(+2/+1)", "note": "Its own record has further notes. HSE06's, DD-r²SCAN's and r²SCAN's rest on an extended curve."}, {"member": "(+1/0)", "note": "Its own record has further notes. HSE06's is over 2.5. r²SCAN's rests on an extended curve."}]}]}